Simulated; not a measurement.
{"material": "amorphous Ga₀.₉Hf₀.₁O₁.₅₅ on InP", "family": "amorphous insulators on silicon, germanium and other cubic channels", "design": {"channel": "InP", "host": "Ga", "guest": "Hf", "share": 0.1, "nitrogen": 0}, "what": "one cell of amorphous Ga₀.₉Hf₀.₁O₁.₅₅", "formula": "Ga42Hf5O73", "method": "Quenched from the melt with the learned potential PET-MAD, which also gave the vibrations, and relaxed with its cell in r²SCAN (our DFT code). The gap with vibrations is from one snapshot, so its difference from the gap at rest is noisy. A gap is at Γ. It passes over one filled level for every 20 anions, and up to as many empty ones that are spread over fewer than ten atoms. The optical permittivity is from r²SCAN in VASP.", "check_against_measurements": {"summary": "This method failed its check, against internal photoemission from one group on 12 channels and photoemission from seven groups on silicon. Between channels, a change in the insulator's conduction edge over the channel's valence edge was 0.68 eV off (root mean square), where 0.5 was allowed and predicting no change gives 0.70. A change of insulator was 0.69 eV off for electrons, against 0.64, and 0.87 for holes, against 0.92. Without silica, both were about twice as far off as predicting no change. Against internal photoemission, the conduction edges of insulators other than silica lay 0.5 eV too low on silicon, on average, and 0.5 eV too high on germanium. Barriers for holes were 0.7 eV too high on average, and Al₂O₃'s and HfO₂'s on silicon 0.9 to 2.3 eV too high. Nine of the alloy channels weren't compared, SiGe among them. The channel's gap, which the barrier for electrons subtracts, is unchecked, as are the density, the permittivity and the bonds.", "properties": {}}, "caveats": ["By our own rule, a cell is partly crystallised if its cations' strongest Bragg peak is over half a perfect crystal's. Glassy ones have 0.15 to 0.4 of it, and some lie between.", "The hybrid's gaps of these glasses can miss those of real films by about 2 eV either way. Silica's is 9.9 eV against a measured 8.9 (Afanas'ev and Stesmans, 2000)."], "quench_ps": 15.0, "partly_crystallised": false, "density_g_cm3": 5.642, "optical_permittivity_zz": 3.532, "gap_ev": {"r2scan": 2.846, "hse06": 3.984, "dielectric_dependent_pbe0": 5.059, "dielectric_dependent_pbe0_with_vibrations": 4.903}, "cations": {"Ga": {"anions_around": 4.595, "median_bond_angstrom": 1.888}, "Hf": {"anions_around": 6.2, "median_bond_angstrom": 2.131}}, "largest_force_left_ev_angstrom": 0.276, "structure_from_learned_potential": {"lattice_angstrom": [[11.332, 0.0, 0.0], [0.0, 11.332, 0.0], [0.0, 0.0, 11.332]], "sites_fractional": [["O", 0.8927, 0.8159, 0.0374], ["O", 0.7537, 0.0819, 0.8801], ["O", 0.703, 0.9831, 0.2557], ["O", 0.8227, 0.4065, 0.1449], ["Ga", 0.5428, 0.2563, 0.3091], ["O", 0.4325, 0.8408, 0.1023], ["Ga", 0.6888, 0.8959, 0.6269], ["O", 0.7609, 0.4697, 0.8438], ["Ga", 0.4343, 0.0143, 0.6487], ["O", 0.1541, 0.1752, 0.3236], ["O", 0.7233, 0.2642, 0.685], ["O", 0.3808, 0.2527, 0.3001], ["Ga", 0.3593, 0.9835, 0.0541], ["O", 0.9052, 0.6999, 0.5016], ["Ga", 0.5002, 0.7347, 0.5279], ["O", 0.8999, 0.7524, 0.2849], ["Ga", 0.9823, 0.4168, 0.1089], ["Ga", 0.8769, 0.0096, 0.7988], ["Ga", 0.2527, 0.1675, 0.6425], ["Ga", 0.6461, 0.1492, 0.7792], ["Ga", 0.8961, 0.8564, 0.4114], ["O", 0.8498, 0.0832, 0.0959], ["Ga", 0.8965, 0.5252, 0.7528], ["Ga", 0.7802, 0.1293, 0.2339], ["O", 0.1146, 0.826, 0.7358], ["Ga", 0.6165, 0.9698, 0.3983], ["Ga", 0.7597, 0.6197, 0.5152], ["O", 0.0899, 0.969, 0.1407], ["Ga", 0.9532, 0.9612, 0.0655], ["O", 0.1857, 0.2705, 0.756], ["O", 0.3039, 0.0845, 0.1671], ["Ga", 0.3922, 0.7665, 0.2524], ["O", 0.4242, 0.2886, 0.057], ["O", 0.6772, 0.7248, 0.646], ["O", 0.4131, 0.6689, 0.6487], ["O", 0.3568, 0.0978, 0.5251], ["Ga", 0.1141, 0.8707, 0.8889], ["Ga", 0.2664, 0.6112, 0.4665], ["O", 0.2279, 0.9484, 0.3718], ["O", 0.786, 0.8794, 0.7599], ["O", 0.5837, 0.4965, 0.0561], ["O", 0.1081, 0.7277, 0.9707], ["Ga", 0.7749, 0.3976, 0.2979], ["Ga", 0.569, 0.2075, 0.0321], ["O", 0.3769, 0.7261, 0.4122], ["O", 0.9813, 0.3819, 0.7089], ["O", 0.9812, 0.2254, 0.5217], ["O", 0.2872, 0.4527, 0.1494], ["O", 0.0123, 0.4833, 0.946], ["O", 0.1468, 0.6082, 0.3562], ["O", 0.7571, 0.918, 0.4777], ["Ga", 0.9872, 0.0594, 0.5286], ["Hf", 0.4567, 0.5983, 0.8142], ["O", 0.7874, 0.5005, 0.6214], ["O", 0.3827, 0.2884, 0.6608], ["O", 0.9763, 0.2702, 0.0265], ["O", 0.547, 0.12, 0.3995], ["O", 0.852, 0.2511, 0.3219], ["O", 0.9375, 0.2012, 0.8236], ["Hf", 0.3649, 0.0746, 0.3504], ["Ga", 0.0262, 0.7414, 0.6176], ["Ga", 0.4175, 0.4567, 0.0425], ["Hf", 0.3526, 0.2615, 0.8507], ["O", 0.8107, 0.6085, 0.0476], ["Ga", 0.5288, 0.5417, 0.3512], ["O", 0.6405, 0.2122, 0.1881], ["Ga", 0.3944, 0.4289, 0.5916], ["O", 0.2364, 0.4912, 0.5857], ["O", 0.3438, 0.0949, 0.7672], ["O", 0.2567, 0.7138, 0.1669], ["O", 0.2127, 0.2669, 0.9817], ["O", 0.5993, 0.6866, 0.8864], ["O", 0.9987, 0.9825, 0.9041], ["O", 0.4115, 0.6245, 0.003], ["Hf", 0.0642, 0.3176, 0.8777], ["O", 0.526, 0.2119, 0.8649], ["Ga", 0.8096, 0.7375, 0.1508], ["Ga", 0.2688, 0.7573, 0.6972], ["Ga", 0.076, 0.4566, 0.5883], ["Ga", 0.279, 0.7346, 0.0024], ["O", 0.8732, 0.0694, 0.647], ["O", 0.8853, 0.673, 0.8269], ["O", 0.9547, 0.0158, 0.3638], ["Ga", 0.1841, 0.5721, 0.2016], ["Ga", 0.6767, 0.4182, 0.711], ["O", 0.0293, 0.5891, 0.6722], ["Ga", 0.84, 0.1961, 0.9705], ["O", 0.5921, 0.0254, 0.6896], ["Ga", 0.9735, 0.5935, 0.3462], ["O", 0.1398, 0.0602, 0.5915], ["O", 0.0204, 0.5699, 0.1724], ["O", 0.0178, 0.8857, 0.5277], ["Ga", 0.0221, 0.2851, 0.3662], ["Ga", 0.735, 0.4547, 0.01], ["O", 0.5302, 0.4797, 0.6863], ["Ga", 0.9614, 0.6532, 0.9786], ["O", 0.3051, 0.6914, 0.837], ["O", 0.3276, 0.8928, 0.6302], ["Hf", 0.2484, 0.2675, 0.1656], ["O", 0.6123, 0.6439, 0.4469], ["O", 0.5412, 0.8921, 0.5294], ["O", 0.3885, 0.4403, 0.8735], ["O", 0.655, 0.7844, 0.1272], ["Ga", 0.7349, 0.7292, 0.8054], ["O", 0.5206, 0.0436, 0.0466], ["O", 0.2653, 0.9, 0.9516], ["O", 0.4755, 0.9274, 0.2987], ["Ga", 0.1953, 0.9138, 0.5297], ["O", 0.4943, 0.6348, 0.225], ["Ga", 0.5783, 0.9294, 0.1523], ["Ga", 0.103, 0.0215, 0.2866], ["O", 0.8158, 0.5384, 0.3645], ["O", 0.4024, 0.493, 0.4415], ["O", 0.186, 0.7339, 0.5521], ["Ga", 0.5609, 0.6631, 0.0674], ["O", 0.0892, 0.3489, 0.217], ["O", 0.7072, 0.2888, 0.98], ["O", 0.614, 0.3993, 0.3413], ["O", 0.0184, 0.4379, 0.4375], ["Ga", 0.8912, 0.2403, 0.6645]]}, "structure_after_r2scan": {"lattice_angstrom": [[10.859, 0.434, -0.204], [0.434, 11.394, -0.265], [-0.204, -0.265, 11.894]], "sites_fractional": [["O", 0.8947, 0.8049, 0.0482], ["O", 0.7921, 0.1007, 0.8689], ["O", 0.7037, 0.9719, 0.2657], ["O", 0.8285, 0.4077, 0.1413], ["Ga", 0.5457, 0.2622, 0.2962], ["O", 0.3974, 0.847, 0.1352], ["Ga", 0.7012, 0.9214, 0.6328], ["O", 0.7595, 0.466, 0.8549], ["Ga", 0.4221, 0.0433, 0.6278], ["O", 0.1411, 0.1496, 0.3442], ["O", 0.7233, 0.265, 0.7049], ["O", 0.3742, 0.2663, 0.2869], ["Ga", 0.3392, 0.9873, 0.0588], ["O", 0.9204, 0.6805, 0.4927], ["Ga", 0.5356, 0.7451, 0.5353], ["O", 0.8636, 0.7382, 0.2859], ["Ga", 0.9905, 0.4198, 0.0999], ["Ga", 0.89, 0.9662, 0.8051], ["Ga", 0.1981, 0.1776, 0.6169], ["Ga", 0.6531, 0.1496, 0.7854], ["Ga", 0.8741, 0.8739, 0.371], ["O", 0.8616, 0.0723, 0.0952], ["Ga", 0.8949, 0.5247, 0.7573], ["Ga", 0.8033, 0.1046, 0.2392], ["O", 0.0313, 0.8379, 0.7249], ["Ga", 0.6113, 0.9902, 0.4049], ["Ga", 0.7833, 0.5984, 0.5147], ["O", 0.113, 0.9359, 0.137], ["Ga", 0.9699, 0.9413, 0.0567], ["O", 0.2018, 0.3433, 0.7452], ["O", 0.2849, 0.0996, 0.1646], ["Ga", 0.3614, 0.7962, 0.2894], ["O", 0.4486, 0.309, 0.0767], ["O", 0.7004, 0.7478, 0.6295], ["O", 0.4499, 0.705, 0.6574], ["O", 0.3316, 0.1258, 0.5129], ["Ga", 0.1303, 0.8287, 0.8592], ["Ga", 0.2776, 0.6082, 0.4709], ["O", 0.2372, 0.9302, 0.3554], ["O", 0.7423, 0.8911, 0.7948], ["O", 0.579, 0.5213, 0.0647], ["O", 0.1123, 0.7163, 0.9681], ["Ga", 0.7919, 0.3868, 0.2861], ["Ga", 0.5706, 0.1959, 0.0392], ["O", 0.3836, 0.7276, 0.4332], ["O", 0.9651, 0.3758, 0.7315], ["O", 0.9003, 0.1893, 0.5285], ["O", 0.2928, 0.469, 0.1338], ["O", 0.0225, 0.4809, 0.9554], ["O", 0.1493, 0.5759, 0.3691], ["O", 0.7672, 0.9484, 0.477], ["Ga", 0.9383, 0.0259, 0.5448], ["Hf", 0.4375, 0.619, 0.8158], ["O", 0.7781, 0.5047, 0.6349], ["O", 0.4432, 0.2974, 0.6652], ["O", 0.9737, 0.2684, 0.9983], ["O", 0.5389, 0.1432, 0.3986], ["O", 0.875, 0.2424, 0.3144], ["O", 0.0209, 0.1679, 0.7724], ["Hf", 0.346, 0.1047, 0.3473], ["Ga", 0.0268, 0.7228, 0.6117], ["Ga", 0.4216, 0.4684, 0.0336], ["Hf", 0.3712, 0.2778, 0.8155], ["O", 0.8131, 0.603, 0.0425], ["Ga", 0.5317, 0.5484, 0.3509], ["O", 0.6532, 0.1927, 0.1911], ["Ga", 0.423, 0.4303, 0.5898], ["O", 0.2682, 0.5135, 0.5992], ["O", 0.3118, 0.1269, 0.7312], ["O", 0.2332, 0.719, 0.2019], ["O", 0.2412, 0.2632, 0.9527], ["O", 0.5865, 0.6896, 0.865], ["O", 0.0135, 0.9547, 0.911], ["O", 0.3866, 0.6509, 0.9981], ["Hf", 0.0733, 0.305, 0.8698], ["O", 0.5227, 0.1834, 0.8795], ["Ga", 0.7986, 0.732, 0.1392], ["Ga", 0.2996, 0.7829, 0.6653], ["Ga", 0.1271, 0.4378, 0.6357], ["Ga", 0.2541, 0.7603, 0.0533], ["O", 0.8435, 0.0225, 0.6662], ["O", 0.8766, 0.6702, 0.8294], ["O", 0.9358, 0.0069, 0.31], ["Ga", 0.1859, 0.5687, 0.2139], ["Ga", 0.6753, 0.4231, 0.7257], ["O", 0.0324, 0.5732, 0.6722], ["Ga", 0.837, 0.1907, 0.9922], ["O", 0.5835, 0.0495, 0.6801], ["Ga", 0.97, 0.6044, 0.3411], ["O", 0.1058, 0.0565, 0.5622], ["O", 0.0171, 0.5691, 0.1856], ["O", 0.006, 0.8822, 0.4797], ["Ga", 0.0122, 0.2313, 0.4216], ["Ga", 0.7298, 0.4594, 0.0103], ["O", 0.529, 0.5027, 0.6958], ["Ga", 0.9596, 0.6479, 0.9735], ["O", 0.2692, 0.724, 0.7974], ["O", 0.3126, 0.923, 0.6091], ["Hf", 0.271, 0.2799, 0.131], ["O", 0.6318, 0.6358, 0.4453], ["O", 0.5473, 0.9071, 0.5242], ["O", 0.4054, 0.4512, 0.8764], ["O", 0.6363, 0.788, 0.1225], ["Ga", 0.7175, 0.7363, 0.7934], ["O", 0.5069, 0.0387, 0.0625], ["O", 0.2637, 0.8922, 0.9549], ["O", 0.4684, 0.948, 0.309], ["Ga", 0.1794, 0.914, 0.5008], ["O", 0.4799, 0.6539, 0.2446], ["Ga", 0.5651, 0.9345, 0.1718], ["Ga", 0.1022, 0.0099, 0.2708], ["O", 0.8588, 0.4974, 0.3842], ["O", 0.4204, 0.4898, 0.4445], ["O", 0.1839, 0.7419, 0.5518], ["Ga", 0.5216, 0.6792, 0.0972], ["O", 0.1115, 0.3404, 0.1826], ["O", 0.6962, 0.2898, 0.9923], ["O", 0.6223, 0.4031, 0.318], ["O", 0.1156, 0.3062, 0.5334], ["Ga", 0.8936, 0.2334, 0.6825]]}, "run_times": ["r²SCAN and HSE06 on the channel's crystal in our DFT code (8 atoms): 28 s on 16 vCPUs (AMD EPYC).", "melt, quench and vibrations of the glass with PET-MAD, 6 runs (120 atoms): 2,593 to 2,874 s each on 4 vCPUs (AMD EPYC).", "r²SCAN relaxation of the glass in our DFT code, 6 runs (120 atoms): 208 to 909 s each on 16 vCPUs (AMD EPYC, Intel Xeon).", "levels of the glass in our DFT code, once with HSE06 and twice with dielectric-dependent PBE0, 6 runs (120 atoms): 415 to 1,217 s each on 16 vCPUs (AMD EPYC, Intel Xeon).", "melt and quench of the insulator on the channel with PET-MAD, 10 runs (263 atoms): 613 to 1,457 s each on 16 vCPUs (AMD EPYC, Intel Xeon).", "r²SCAN relaxation of the stack in our DFT code, 10 runs (263 atoms): 248 to 883 s each on 16 vCPUs (AMD EPYC, Intel Xeon)."]}